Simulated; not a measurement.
{"formula": "CaRuF6", "space_group": "R-3", "property": "phonon spectrum", "method": {"name": "harmonic phonons by finite displacements in r²SCAN", "program": "The DFT code for the forces and phonopy 4.13 for the dynamical matrices, with our own scripts for the force constants, their interpolation and the sums", "known_error": "In our tests of r²SCAN on magnetic insulators, mostly with a U, the highest optical frequency at Γ, without any longitudinal shift, was typically 1% from the measured one and at worst 35% (17 crystals), and the entropy, which lacks the spins' part, up to 22% too low (4). Those tests had phonopy's usual interpolation, and not this one, which hasn't been tested against measurement. It's least sure for the softest sound waves, which it can make too stiff or too soft, and so for the displacements, above all in layers, chains or molecules."}, "notes": ["The force constants are from frozen waves at 8 distinct wavevectors, on a superlattice that is at least 10 Å across. One further wave was calculated apart, and the interpolation doesn't use it.", "Its magnetic state has less symmetry than its space group, as has any distortion that comes with it, which can split modes, and where it makes two kinds of one named point, the softer is listed.", "The LO–TO splitting is from Born charges and ε∞ found by perturbation theory with PBEsol+U, on the crystal as relaxed in PBEsol+U, with a U of 3.5 eV on Ru, so the longitudinal modes and the highest frequency are less sure than the rest.", "The optical frequencies at Γ are without the shift of the longitudinal modes.", "The sums over the modes are given whether or not the crystal survives to each temperature, and leave out anharmonicity, thermal expansion and the spins' part.", "An instability between the calculated wavevectors could be missed, as could a weak one to a uniform strain.", "The Debye temperature is that of a Debye spectrum with the same mean frequency, and can lie far from the usual one, which rests on the sound waves.", "Wavevectors q are in the reciprocal axes of the conventional cell.", "The remaining notes are on the crystal's structure and ground state.", "r²SCAN can choose the wrong magnetic order, or give one to a crystal that really has none."], "caution": "The crystal's structure or ground state is in some doubt; see the notes after the results.", "structure": {"cell": {"a": 5.289, "c": 14.831}, "sites": [["Ca", "3a", 0, 0, 0], ["Ru", "3b", 0, 0, 0.5], ["F", "18f", 0.0332, 0.3813, 0.2434]], "relaxed_in": "r²SCAN", "starting_structure": "a calculated one, made by putting other elements into a structure from the Materials Project or the Crystallography Open Database and relaxing it with the learned potential PET-OMat"}, "values": {"has_imaginary_modes": false, "highest_frequency_cm-1": 676, "optical_frequencies_at_gamma_cm-1": [97, 102, 161, 169, 173, 183, 214, 221, 222, 232, 254, 256, 298, 304, 317, 330, 544, 545, 550, 570, 627], "highest_longitudinal_frequency_at_gamma_cm-1": 676, "frequencies_at_zone_boundary_cm-1": {"q = (1/2, 0, 1/2)": [33, 62, 70, 93, 95, 107, 152, 176, 194, 211, 220, 247, 265, 267, 272, 299, 299, 312, 326, 548, 558, 570, 625, 637], "q = (0, 1/2, 1)": [34, 47, 66, 90, 93, 145, 162, 176, 182, 209, 210, 216, 232, 258, 261, 306, 332, 337, 426, 556, 556, 572, 590, 621], "q = (0, 0, 3/2)": [54, 64, 88, 90, 92, 113, 153, 170, 194, 204, 211, 237, 251, 275, 276, 283, 296, 306, 324, 543, 554, 556, 628, 666]}, "dispersion_cm-1": {"(ζ, 0, 0)": {"ζ = 0": [0, 0, 0, 97, 102, 165, 169, 178, 190, 217, 222, 229, 232, 255, 256, 298, 305, 330, 342, 545, 547, 568, 627, 657], "ζ = 3/8*": [41, 54, 71, 82, 97, 119, 166, 177, 192, 212, 225, 232, 251, 260, 279, 284, 305, 325, 346, 543, 557, 570, 625, 637], "ζ = 3/4*": [39, 57, 71, 90, 103, 114, 155, 169, 192, 200, 220, 247, 257, 269, 279, 297, 308, 317, 327, 541, 554, 574, 625, 637], "ζ = 9/8*": [46, 59, 73, 88, 97, 125, 164, 177, 191, 210, 214, 242, 245, 267, 267, 289, 298, 314, 339, 542, 553, 558, 627, 661], "ζ = 3/2": [38, 47, 64, 89, 102, 144, 157, 175, 179, 210, 211, 231, 232, 242, 261, 314, 323, 341, 411, 555, 560, 563, 597, 621]}, "(ζ, ζ, 0)": {"ζ = 0": [0, 0, 0, 97, 102, 162, 169, 179, 196, 214, 222, 230, 232, 255, 256, 298, 304, 327, 346, 545, 545, 569, 627, 657], "ζ = 1/6*": [21, 51, 59, 86, 96, 130, 173, 175, 200, 207, 217, 231, 253, 257, 274, 281, 309, 322, 343, 541, 557, 569, 626, 646], "ζ = 1/4*": [34, 54, 66, 92, 97, 109, 170, 176, 200, 207, 218, 229, 253, 261, 268, 287, 302, 322, 346, 543, 564, 570, 622, 635], "ζ = 1/3*": [40, 50, 62, 95, 99, 111, 166, 177, 195, 213, 221, 222, 250, 256, 264, 278, 304, 328, 348, 547, 570, 572, 610, 626], "ζ = 1/2": [39, 47, 65, 85, 94, 142, 159, 177, 182, 208, 217, 227, 227, 246, 257, 297, 307, 323, 347, 561, 574, 575, 582, 622]}, "(0, 0, ζ)": {"ζ = 0": [0, 0, 0, 97, 102, 163, 169, 174, 194, 216, 221, 222, 232, 256, 263, 298, 314, 322, 349, 545, 548, 550, 627, 675], "ζ = 3/8*": [22, 24, 30, 95, 100, 156, 165, 174, 199, 210, 219, 231, 236, 257, 263, 293, 312, 320, 347, 543, 549, 551, 627, 674], "ζ = 3/4*": [42, 44, 59, 90, 95, 137, 165, 172, 197, 209, 215, 239, 247, 261, 266, 281, 307, 314, 340, 542, 552, 554, 628, 671], "ζ = 9/8*": [54, 58, 81, 87, 91, 121, 158, 171, 195, 206, 211, 241, 250, 268, 274, 279, 300, 308, 331, 542, 554, 555, 628, 668], "ζ = 3/2": [54, 64, 88, 90, 92, 113, 153, 170, 194, 204, 211, 237, 251, 275, 276, 283, 296, 306, 324, 543, 554, 556, 628, 666]}}, "density_of_states": {"bin_width_cm-1": 40, "percent_of_modes": [2, 10, 11, 3, 12, 12, 13, 9, 6, 1, 0, 0, 0, 7, 6, 7, 1]}, "mean_frequency_cm-1": 277, "mean_frequency_by_element_cm-1": {"Ca": 219, "Ru": 273, "F": 287}, "debye_temperature_of_the_mean_frequency_K": 531, "widest_gap_cm-1": 111, "branch_groups": [{"branches": 19, "range_cm-1": [0, 426], "kinetic_energy_percent": {"F": 73, "Ca": 16, "Ru": 11}}, {"branches": 5, "range_cm-1": [537, 676], "kinetic_energy_percent": {"F": 82, "Ru": 17}}], "zero_point_energy_meV_per_atom": 51.5, "vibrational_free_energy_meV_per_atom": {"50 K": 51, "100 K": 48, "200 K": 34, "298 K": 11, "600 K": -99, "1000 K": -301}, "vibrational_entropy_J_per_K_mol_atoms": {"50 K": 3.1, "100 K": 8.5, "200 K": 18.6, "298 K": 26.3, "600 K": 42.1, "1000 K": 54.4}, "isochoric_heat_capacity_J_per_K_mol_atoms": {"50 K": 5.0, "100 K": 11.0, "200 K": 17.8, "298 K": 20.9, "600 K": 23.7, "1000 K": 24.5}, "isochoric_specific_heat_at_298_K_J_per_g_K": 0.654, "mean_on_site_force_constant_N_per_m": {"Ca": 136, "Ru": 725, "F": 129}, "rms_displacement_along_one_axis_at_298_K_Å": {"Ca": 0.143, "Ru": 0.126, "F": 0.172}, "rms_displacement_along_one_axis_at_0_K_Å": {"Ca": 0.054, "Ru": 0.04, "F": 0.073}, "rms_displacement_by_axis_at_298_K_Å": {"Ca": {"c": 0.125, "perpendicular to c": 0.151}, "Ru": {"c": 0.111, "perpendicular to c": 0.132}, "F": {"c": 0.168, "perpendicular to c": 0.174}}}, "ground_state": {"method": "r²SCAN", "program": "dft", "energy_above_hull_meV_per_atom": 0, "magnetic_order": "ferromagnetic", "kind_of_order_is_decided_in_this_method": false}, "notes_on_the_results": {"notes": ["For the interpolation, each force constant, apart from the dipoles' part, which is summed by Ewald's method, is shared among its pair's periodic images, with weights that fall as the seventh power of their distance, and the shares are then adjusted to meet Born and Huang's conditions of rotational invariance and zero stress. That leaves the modes at the superlattice's own wavevectors as they were calculated.", "Calculated apart, the lowest mode is 32 cm⁻¹ at q = (1/6, 1/6, 1/2), where the interpolation gives 27.", "The zone's boundary is listed only where a wave doubles the cell. The softest mode there has 83% of its kinetic energy on F and 17% on Ca. F moves furthest.", "The forces are those of its calculated ferromagnetic order at 0 K.", "The dispersion's lines are in the reciprocal axes of the conventional cell, and run from Γ up to the wave that doubles the primitive cell. A point with * is interpolated, which is least sure for the lowest branches, and can make a real mode imaginary, or an imaginary one real. At ζ = 0 the longitudinal modes have their shift for that direction. The moments make some equivalent directions unlike. Each line is only one of those, and its indices don't say which.", "The remaining notes are on the crystal's structure and ground state.", "The magnetic order is undecided, since the lowest states are too close to rank with confidence.", "A distortion to a lower symmetry strains the crystal by up to 0.8% and shifts atoms by up to 0.03 Å, which is averaged out in the structure that is given.", "Without a U, the gap in r²SCAN of a compound with moments on an open d shell can be several times too narrow.", "The ground state leaves out spin–orbit coupling, which is strong on Ru, and can change or remove the moments, and with them the order and any gap."]}, "run_times": {"this_property": ["r²SCAN single point, 137 runs (spin-polarised): from 22 s (8 atoms, 480 k-points) to 5.8 min (48 atoms, 84 k-points) on 16 vCPUs (AMD EPYC), summing to 2.8 h.", "PBEsol+U single point, 4 runs (8 atoms, spin-polarised): from 4 s (48 k-points, light settings) to 13 s (100 k-points) on 4 vCPUs (AMD EPYC), summing to 39 s.", "PBEsol+U search for the lowest filling of the orbitals, 2 runs (8 atoms, 3×3×3 k-mesh, spin-polarised, light settings): 6 to 24 s each on 4 vCPUs (AMD EPYC).", "PBEsol+U relaxation, 2 runs (8 atoms, spin-polarised): 18 s (7×7×7 k-mesh, 2 steps) and 24 s (100 k-points, 13 steps) on 16 vCPUs (AMD EPYC).", "PBEsol+U single point with band energies, 2 runs (8 atoms, 7×7×7 k-mesh, spin-polarised): 11 s (bands at 59 k-points) and 18 s (bands at 260 k-points) on 16 vCPUs (AMD EPYC).", "PBEsol+U DFPT permittivity and Born charges with their ground state (8 atoms, 5×5×5 k-mesh, further k-points of its own for the field's response, spin-polarised): 2.0 min on 16 vCPUs (AMD EPYC).", "phonopy, phonon spectrum and thermal properties from given force constants (8 atoms): 5 s on 4 vCPUs (AMD EPYC).", "phonopy, phonon spectrum and thermal properties from given force constants (8 atoms): 19 s on 1 vCPU (Intel Xeon).", "phonopy, phonon density of states from given force constants (8 atoms): 9 s on 1 vCPU (Intel Xeon).", "phonopy, phonon dispersion from given force constants (8 atoms): 1 s on 1 vCPU (Intel Xeon).", "Together these used 45 vCPU-hours."]}}